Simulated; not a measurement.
{"formula": "BaCoTeO6", "space_group": "C2", "property": "phonon spectrum", "method": {"name": "harmonic phonons by finite displacements in r²SCAN+U", "program": "The DFT code for the forces and phonopy 4.13 for the dynamical matrices, with our own scripts for the force constants, their interpolation and the sums", "known_error": "In our tests of r²SCAN on magnetic insulators, mostly with a U, the highest optical frequency at Γ, without any longitudinal shift, was typically 1% from the measured one and at worst 35% (17 crystals), and the entropy, which lacks the spins' part, up to 22% too low (4). Those tests had phonopy's usual interpolation, and not this one, which hasn't been tested against measurement. It's least sure for the softest sound waves, which it can make too stiff or too soft, and so for the displacements, above all in layers, chains or molecules."}, "notes": ["The force constants are from frozen waves at 6 distinct wavevectors, on a superlattice that is at least 10 Å across.", "The LO–TO splitting is from Born charges and ε∞ found by perturbation theory with PBEsol+U, on the crystal as relaxed in PBEsol+U, with a U of 3.32 eV on Co, so the longitudinal modes and the highest frequency are less sure than the rest.", "The optical frequencies at Γ are without the shift of the longitudinal modes.", "The sums over the modes are given whether or not the crystal survives to each temperature, and leave out anharmonicity, thermal expansion and the spins' part.", "An instability between the calculated wavevectors could be missed, as could a weak one to a uniform strain.", "The Debye temperature is that of a Debye spectrum with the same mean frequency, and can lie far from the usual one, which rests on the sound waves.", "Wavevectors q are in the reciprocal axes of the conventional cell. After ≡ comes the shortest equivalent one.", "The values leave out spin–orbit coupling.", "The remaining notes are on the crystal's structure and ground state.", "The crystal's structure is within 0.1 Å of space group P312.", "In our tests on oxides, the gap in r²SCAN with a U missed measured ones by 0.5 eV on average, and was about as often too wide as too narrow.", "r²SCAN+U can choose the wrong magnetic order, or give one to a crystal that really has none.", "With a U, an order of the d orbitals can distort a crystal far more than it really does."], "caution": "Some of these results are doubtful; see the notes after them.", "structure": {"cell": {"a": 5.086, "b": 8.734, "c": 5.837, "beta": 90.56}, "sites": [["Ba", "2a", 0, 0, 0], ["Co", "2b", 0, 0.6698, 0.5], ["Te", "2b", 0, 0.3325, 0.5], ["O", "4c", 0.1124, 0.5029, 0.6855], ["O", "4c", 0.1875, 0.8032, 0.685], ["O", "4c", 0.1967, 0.1903, 0.6862]], "relaxed_in": "r²SCAN+U (U = 2.3 eV on Co)", "starting_structure": "a calculated one from the Alexandria database"}, "values": {"has_imaginary_modes": false, "highest_frequency_cm-1": 716, "optical_frequencies_at_gamma_cm-1": [92, 92, 123, 174, 215, 225, 279, 297, 317, 324, 350, 371, 429, 434, 508, 519, 576, 577, 598, 611, 652, 689, 696, 703], "highest_longitudinal_frequency_at_gamma_cm-1": 713, "frequencies_at_zone_boundary_cm-1": {"q = (1/2, 1/2, 1/2)": [52, 78, 80, 103, 129, 147, 192, 223, 235, 249, 276, 286, 317, 374, 379, 454, 490, 520, 541, 568, 598, 611, 621, 643, 686, 693, 707], "q = (1, 0, 1/2) ≡ (0, 1, 1/2)": [52, 69, 80, 104, 136, 148, 198, 199, 214, 270, 274, 282, 310, 369, 377, 474, 489, 512, 543, 556, 603, 616, 622, 644, 689, 695, 702], "q = (1, 0, 0) ≡ (0, 1, 0)": [58, 63, 90, 106, 127, 149, 194, 203, 213, 274, 274, 285, 309, 370, 375, 479, 485, 500, 549, 551, 609, 611, 634, 635, 685, 689, 716], "q = (0, 0, 1/2)": [58, 58, 75, 76, 103, 155, 167, 216, 221, 288, 290, 319, 326, 350, 372, 436, 437, 507, 519, 579, 583, 601, 611, 684, 694, 700, 708], "q = (1/2, 1/2, 0)": [58, 70, 86, 106, 126, 142, 198, 223, 236, 252, 276, 287, 316, 373, 378, 467, 489, 516, 534, 572, 605, 612, 623, 634, 686, 696, 707]}, "dispersion_cm-1": {"(ζ, 0, 0)": {"ζ = 0": [0, 0, 0, 92, 99, 123, 197, 217, 225, 279, 297, 324, 339, 350, 371, 434, 470, 519, 568, 577, 596, 603, 611, 653, 695, 696, 703], "ζ = 1/2*": [68, 75, 94, 114, 116, 157, 190, 209, 236, 253, 261, 305, 337, 352, 382, 470, 488, 511, 535, 580, 601, 611, 619, 636, 688, 699, 703], "ζ = 1": [58, 63, 90, 106, 127, 149, 194, 203, 213, 274, 274, 285, 309, 370, 375, 479, 485, 500, 549, 551, 609, 611, 634, 635, 685, 689, 716]}, "(0, ζ, 0)": {"ζ = 0": [0, 0, 0, 92, 106, 123, 174, 215, 228, 279, 297, 317, 332, 350, 371, 429, 482, 508, 543, 576, 598, 605, 624, 652, 689, 698, 713], "ζ = 1/2*": [38, 65, 85, 89, 119, 138, 173, 212, 219, 269, 284, 312, 325, 363, 367, 453, 480, 505, 546, 565, 603, 609, 630, 644, 687, 693, 714], "ζ = 1": [58, 63, 90, 106, 127, 149, 194, 203, 213, 274, 274, 285, 309, 370, 375, 479, 485, 500, 549, 551, 609, 611, 634, 635, 685, 689, 716]}, "(0, 0, ζ)": {"ζ = 0": [0, 0, 0, 92, 92, 165, 174, 215, 225, 292, 297, 317, 324, 350, 371, 430, 434, 508, 519, 576, 577, 599, 611, 688, 696, 703, 703], "ζ = 1/4*": [35, 36, 68, 86, 88, 162, 171, 215, 223, 289, 294, 318, 325, 350, 371, 433, 435, 508, 519, 578, 580, 600, 611, 686, 695, 701, 706], "ζ = 1/2": [58, 58, 75, 76, 103, 155, 167, 216, 221, 288, 290, 319, 326, 350, 372, 436, 437, 507, 519, 579, 583, 601, 611, 684, 694, 700, 708]}}, "density_of_states": {"bin_width_cm-1": 40, "percent_of_modes": [0, 8, 9, 5, 5, 7, 7, 5, 6, 5, 0, 5, 6, 4, 5, 10, 2, 11]}, "mean_frequency_cm-1": 379, "mean_frequency_by_element_cm-1": {"Ba": 94, "Co": 332, "Te": 245, "O": 457}, "debye_temperature_of_the_mean_frequency_K": 727, "widest_gap_cm-1": 43, "branch_groups": [{"branches": 15, "range_cm-1": [0, 386], "kinetic_energy_percent": {"O": 48, "Ba": 20, "Te": 17, "Co": 15}}, {"branches": 12, "range_cm-1": [429, 716], "kinetic_energy_percent": {"O": 91}}], "zero_point_energy_meV_per_atom": 70.5, "vibrational_free_energy_meV_per_atom": {"50 K": 70, "100 K": 68, "200 K": 59, "298 K": 42, "600 K": -43, "1000 K": -212}, "vibrational_entropy_J_per_K_mol_atoms": {"50 K": 1.8, "100 K": 5.5, "200 K": 12.9, "298 K": 19.5, "600 K": 34.1, "1000 K": 46.2}, "isochoric_heat_capacity_J_per_K_mol_atoms": {"50 K": 3.4, "100 K": 7.6, "200 K": 14.3, "298 K": 18.4, "600 K": 22.9, "1000 K": 24.2}, "isochoric_specific_heat_at_298_K_J_per_g_K": 0.395, "mean_on_site_force_constant_N_per_m": {"Ba": 87, "Co": 478, "Te": 694, "O": 230}, "rms_displacement_along_one_axis_at_298_K_Å": {"Ba": 0.092, "Co": 0.069, "Te": 0.066, "O": 0.09}, "rms_displacement_along_one_axis_at_0_K_Å": {"Ba": 0.038, "Co": 0.036, "Te": 0.03, "O": 0.056}, "rms_displacement_by_axis_at_298_K_Å": {"Ba": {"a": 0.099, "b": 0.099, "c": 0.076}, "Co": {"a": 0.066, "b": 0.063, "c": 0.077}, "Te": {"a": 0.061, "b": 0.061, "c": 0.075}, "O": {"a": 0.088, "b": 0.089, "c": 0.094}}}, "ground_state": {"method": "r²SCAN+U", "program": "dft", "energy_above_hull_meV_per_atom": 3, "magnetic_order": "antiferromagnetic"}, "notes_on_the_results": {"notes": ["For the interpolation, each force constant, apart from the dipoles' part, which is summed by Ewald's method, is shared among its pair's periodic images, with weights that fall as the seventh power of their distance, and the shares are then adjusted to meet Born and Huang's conditions of rotational invariance and zero stress. That leaves the modes at the superlattice's own wavevectors as they were calculated.", "The zone's boundary is listed only where a wave doubles the cell. The softest mode there has 51% of its kinetic energy on Ba, 21% on O and 20% on Te.", "The forces are those of its calculated antiferromagnetic order at 0 K.", "Its d or f orbitals are ordered, and how its modes split depends on which of their states the search found.", "The dispersion's lines are in the reciprocal axes of the conventional cell, and run from Γ up to the wave that doubles the primitive cell. A point with * is interpolated, which is least sure for the lowest branches, and can make a real mode imaginary, or an imaginary one real. At ζ = 0 the longitudinal modes have their shift for that direction.", "The remaining notes are on the crystal's structure and ground state.", "The crystal's relaxation began in space group P312 with 9 atoms in the primitive cell, and didn't keep that symmetry."]}, "run_times": {"this_property": ["r²SCAN+U single point, 128 runs (spin-polarised): from 18 s (18 atoms, 96 k-points) to 66 s (36 atoms, 48 k-points) on 16 vCPUs, summing to 81 min.", "PBEsol+U single point, 4 runs (18 atoms, spin-polarised): from 16 s (24 k-points, light settings) to 19 s (36 k-points) on 4 vCPUs (AMD EPYC), summing to 68 s.", "PBEsol+U single point (18 atoms, 144 k-points, spin-polarised): 16 s on 16 vCPUs (AMD EPYC).", "PBEsol+U search for the lowest filling of the orbitals, 2 runs (18 atoms, 12 k-points, spin-polarised, light settings): 11 to 53 s each on 4 vCPUs (AMD EPYC).", "PBEsol+U relaxation (18 atoms, 36 k-points, spin-polarised, 9 steps): 25 s on 16 vCPUs (Intel Xeon).", "PBEsol+U single point with band energies, 2 runs (18 atoms, 144 k-points, spin-polarised): 16 s (bands at 5 k-points) and 31 s (bands at 86 k-points) on 16 vCPUs (AMD EPYC).", "PBEsol+U DFPT permittivity and Born charges with their ground state (18 atoms, 96 k-points, further k-points of its own for the field's response, spin-polarised): 73 s on 16 vCPUs (AMD EPYC).", "phonopy, phonon spectrum and thermal properties from given force constants (9 atoms): 3 s on 4 vCPUs (AMD EPYC).", "phonopy, phonon spectrum and thermal properties from given force constants (9 atoms): 22 s on 1 vCPU (Intel Xeon).", "phonopy, phonon density of states from given force constants (9 atoms): 8 s on 1 vCPU (Intel Xeon).", "phonopy, phonon dispersion from given force constants (9 atoms): 1 s on 1 vCPU (Intel Xeon).", "Together these used 23 vCPU-hours."]}}